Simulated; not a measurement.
{"formula": "Cs2P3", "space_group": "Fmmm", "property": "relaxed structure and formation energy", "method": {"name": "r²SCAN+rVV10", "program": "dft", "known_error": "On compounds with a large volume per atom in our tests, it missed measured formation enthalpies by 0.06 eV per atom and volumes by 1.7% on average. Its competing phases and elements may have used one too. Put on one zero, their energies agreed within 0.13 meV per atom in nine of ten, but about one magnetic run in fifty ended in another state."}, "notes": ["A learned potential took the relaxation's first steps, and DFT finished it. No distortion of lower symmetry was looked for, except any that an order of spins or orbitals brings, so the crystal may be unstable against one.", "The hull is built from a list of measured and predicted phases of these elements, in the same method. Most of those were relaxed by a learned potential and then loosely by DFT, which in a few left the potential's cell as it was.", "A label such as Cs1 counts that element's sites, in the structure's order.", "The formation energy is relative to bcc Cs and black P (measured enthalpies start from red P or else from white P, which lies higher)."], "caution": "Some of these results are doubtful; see the notes after them.", "structure": {"cell": {"a": 9.389, "b": 9.996, "c": 14.922}, "sites": [["Cs", "8f", 0.25, 0.25, 0.25], ["Cs", "8h", 0, 0.2135, 0], ["P", "8i", 0, 0, 0.355], ["P", "16n", 0.1977, 0, 0.428]], "relaxed_in": "r²SCAN+rVV10", "before_relaxation": {"source": "a measured one from the Crystallography Open Database", "space_group": "Fmmm", "cell": {"a": 9.438, "b": 9.972, "c": 14.999}, "sites": [["Cs", "8f", 0.25, 0.25, 0.25], ["Cs", "8h", 0, 0.2123, 0], ["P", "8i", 0, 0, 0.3565], ["P", "16n", 0.1958, 0, 0.4288]]}}, "values": {"formation_energy_eV_per_atom": -0.622, "energy_above_hull_meV_per_atom": 0, "cohesive_energy_eV_per_atom": 3.06, "band_gap_eV": 1.01, "gap_is_direct": true, "least_direct_gap_eV": 1.01, "density_g_per_cm3": 3.4, "volume_Å3_per_atom": 35.02, "magnetic_order": "none", "dimensions_of_bonding": 3, "is_polar": false, "nearest_neighbours_Å": {"P–P": 2.15, "Cs–P": 3.58}, "neighbours": {"Cs1": "8 P (4 at 3.68 and 4 at 3.77 Å)", "Cs2": "10 P (4 at 3.58, 2 at 3.59 and 4 at 3.71 Å)", "P1": "2 P at 2.15 Å (119° apart) and 6 Cs (2 at 3.59 and 4 at 3.77 Å)", "P2": "2 P at 2.15 Å (120° apart) and 6 Cs (2 at 3.58, 2 at 3.68 and 2 at 3.71 Å)"}, "lowest_mixture_of_other_formulas": [{"formula": "Cs3P7", "space_group": "P4_1", "share_of_atoms": 0.5, "formation_energy_eV_per_atom": -0.55, "structure_is_from": "the Materials Project"}, {"formula": "CsP", "space_group": "P2_12_12_1", "share_of_atoms": 0.5, "formation_energy_eV_per_atom": -0.574, "structure_is_by_analogy": true}], "energy_above_that_mixture_meV_per_atom": -59}, "measured": ["Measured at an unlisted temperature: a = 9.438 Å, b = 9.972 Å and c = 14.999 Å (Zeitschrift für anorganische und allgemeine Chemie 553, 261, 1987; COD 1539583). The relaxed volume is 0.8% smaller. In the measured cell, the relaxed fractional coordinates put every atom within 0.03 Å of its measured place.", "Measured: volume 35.29 Å³/atom (diffraction)."], "notes_on_the_results": {"notes": ["Another structure of this formula, one built by analogy with a form of K₂P₃, in space group Fddd, lies 5 meV per atom above the crystal, which counts as a tie, and its volume is about 2% larger.", "The relaxed crystal is itself among the listed phases, one from the Materials Project, and the Materials Project or the COD lists a sample in its space group.", "No moments survive from a start with parallel spins.", "The band gap is direct, at the zone-boundary point k = (0, 1, 0). Here k is in the reciprocal axes of the conventional cell.", "At its size, the gap in r²SCAN+rVV10 is typically 20 to 40% too narrow, by our tests, and can be under half the real one."]}, "run_times": {"relaxation_and_ground_state": ["r²SCAN+rVV10 single point (10 atoms, 32 k-points, spin-polarised): 11 s on 4 vCPUs (AMD EPYC).", "r²SCAN+rVV10 relaxation (10 atoms, 32 k-points, 6 steps): 11 s on 4 vCPUs (AMD EPYC).", "r²SCAN+rVV10 relaxation (10 atoms, 128 k-points, 2 steps): 8 s on 16 vCPUs (AMD EPYC).", "r²SCAN+rVV10 single point with band energies (10 atoms, 32 k-points, bands at 41 k-points): 5 s on 16 vCPUs (AMD EPYC).", "r²SCAN+rVV10 single point with band energies (10 atoms, 32 k-points, bands at 4 k-points): 8 s on 4 vCPUs (AMD EPYC).", "Together these used 5.5 vCPU-minutes."]}}